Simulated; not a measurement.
{"formula": "RbCr(CO3)2", "space_group": "R-3", "property": "refractive index and optical absorption", "method": {"name": "r²SCAN+U by independent particles, moved to HSE06's gap, without excitons, local fields, phonons or spin–orbit coupling", "program": "dft", "known_error": "We have no test on magnets, and in our tests on 54 other crystals with direct gaps over 1.2 eV, it missed the refractive index measured below the gap by 3% on average."}, "notes": ["In a magnet one shift for all transitions is crude, and those within an ion's own shell, which colour many such crystals, are missing.", "The onsets share the error of HSE06's gap. In our tests on 44 magnetic insulators of 3d metals, HSE06 missed the measured gap, mostly an edge of absorption, by 0.7 eV on average, and was usually too wide.", "Coordinates of k are in the reciprocal axes of the conventional cell.", "The remaining notes are on the crystal's structure and ground state.", "In our tests on oxides, the gap in r²SCAN with a U missed measured ones by 0.5 eV on average, and was about as often too wide as too narrow.", "r²SCAN+U can choose the wrong magnetic order, or give one to a crystal that really has none."], "caution": "The crystal's structure or ground state is in some doubt; see the notes after the results.", "values": {"refractive_index_at_long_wavelengths": 1.7, "electronic_permittivity": 2.9, "refractive_index_at_589_nm": 1.73, "refractive_index_at_589_nm_by_polarisation": {"across c": 1.8, "along c": 1.57}, "birefringence_at_long_wavelengths": 0.211, "birefringence_at_589_nm": 0.229, "abbe_number": 35, "onset_of_direct_absorption_at_1_per_μm_eV": 4.78, "onset_above_band_gap_eV": 0.09, "onset_of_direct_absorption_at_10_per_μm_eV": 4.84, "direct_absorption_at_589_nm_per_μm": 0, "efficiency_of_an_ideal_solar_cell_0.5_μm_thick_by_direct_absorption_percent": 0.0}, "structure": {"cell": {"a": 4.795, "c": 19.295}, "sites": [["Rb", "3a", 0, 0, 0], ["Cr", "3b", 0, 0, 0.5], ["C", "6c", 0, 0, 0.2233], ["O", "18f", 0.0441, 0.4276, 0.8922]], "relaxed_in": "r²SCAN+U (U = 1 eV on Cr)", "starting_structure": "a calculated one from the Alexandria database"}, "ground_state": {"method": "r²SCAN+U", "program": "dft", "energy_above_hull_meV_per_atom": 0, "magnetic_order": "ferromagnetic", "kind_of_order_is_decided_in_this_method": false}, "notes_on_the_results": {"notes": ["Every transition is moved up by 1.48 eV, which makes the least direct gap 4.77 eV, as in HSE06. The band gap in HSE06 is 4.69 eV, and without phonons nothing is absorbed between the two.", "The transition across r²SCAN+U's least direct gap, at the zone-boundary point k = (0.5, 0, 0.5), is forbidden or nearly so: its Kane energy 2|p|²/m is under 0.01 eV. The first transition at that point whose mean Kane energy is 1 eV or more lies 1.73 eV higher. But absorption is strong just above that gap, so the transition across the least direct gap doesn't describe the edge.", "The polarisations' onsets lie close together: their spread, from where one reaches 1 per μm to where all do, is 0.02 eV.", "Up to 12 eV, the mean ε₂, smoothed by 0.1 eV, has peaks of 1.3 at 5.2 eV, 3.0 at 7.6 eV, 1.7 at 9.7 eV and 1.2 at 11.6 eV.", "The remaining notes are on the crystal's structure and ground state.", "The magnetic order is undecided, since the lowest states are too close to rank with confidence."]}, "run_times": {"this_property": ["HSE06 single point with band energies (10 atoms, 49 k-points, bands at 4 k-points, spin-polarised): 26 s on 16 vCPUs (Intel Xeon).", "r²SCAN+U single point with independent-particle optics (10 atoms, 338 k-points, 169-point k-mesh for the optics, 69 bands, k·p interpolation between the k-points, spin-polarised): 21 s on 16 vCPUs (Intel Xeon).", "r²SCAN+U single point with independent-particle optics (10 atoms, 338 k-points, 1 k-point for the optics, 21 empty bands, spin-polarised): 14 s on 16 vCPUs (Intel Xeon).", "Together these used 16 vCPU-minutes."]}}